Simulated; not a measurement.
{"property": "migration barrier of a dopant or an impurity", "host": "GaAs", "host_structure": "zinc-blende", "guest": "W", "defect": "interstitial W", "charge": 2, "unpaired_electrons": 2, "choice_of_charge": "A rough first look in r²SCAN tried the charges +2, +1 and 0. This one was taken as the lowest of those over part of the gap. It needn't be the stable one at a given Fermi level.", "definition": "The highest point of the lowest path that was found on which the guest can travel without end in at least one direction, counted from the defect's lowest form (a form is a relaxed local minimum), at a fixed charge and spin. As for diffusion in equilibrium, the path needn't pass through that form, though a guest that starts there has to get out of it first. The guest may take a host atom's site while that atom stays beside it (within 3.3 Å for the lowest form, unless the path has a lower one, and about 4.7 Å on the way, or 0.3 Å more in the larger cell). It leaves out the energy to form the defect, and any trapping at others.", "method": "Plane-wave PAW DFT in our DFT code, on the host's r²SCAN lattice, with the supercell fixed and all atoms free. Forms were relaxed from many starts and joined by climbing-image elastic bands, in r²SCAN at 420 eV, in 64 sites with 2×2×2 k-points. The search then went on from its low forms and hops in 216 sites with one mean-value k-point. In all it took 231 relaxations and 130 bands in r²SCAN. r²SCAN's barrier is from single points on the deciding structures, at 520 eV with 2×2×2 k-points. HSE06's adds to each of those the change from r²SCAN to HSE06 in the 64-site cell, where both relaxed the forms and the bands. HSE06 had no search of its own. The number of unpaired electrons was held, and a path on which it changes could be lower. A charged cell has a uniform background, and no correction, which would nearly cancel in a barrier. There is no zero-point, thermal, spin–orbit or added dispersion term.", "known_errors": "Against measured barriers of interstitials, r²SCAN missed 13 in covalent semiconductors, mostly silicon, by 0.11 eV on average (at worst 0.75 too low); 5 of H, Li and He in TiO₂, SnO₂ and In₂O₃ by 0.42 eV on average (at worst 1.15 too low); and 10 loosely measured ones, most in nitrides, by 0.43 eV on average (at worst 1.15 too low). HSE06 did about as well. None was of a halogen or in HfO₂, ZrO₂ or Al₂O₃, and a measured barrier can include trapping or be along a harder direction. The search can miss a lower form or path. A second one, with other random starts and twice the effort, moved 3 of 97 barriers by over 0.1 eV. VASP, on the same structures, came within 0.02 eV of 18 r²SCAN barriers of closed-shell defects in hosts with a gap, on average, and 0.11 at worst.", "doubts": ["Some of these results are doubtful; see the notes after them."], "migration_barrier_eV": {"r2SCAN": 1.38, "HSE06": 1.5}, "r2SCAN_barrier_is_for_travel": "in all three dimensions", "directions": {"about": "These are r²SCAN's as relaxed, and those by extent count from form A. Directions and planes are in the conventional cell, and stand for their equivalents, which together may span more dimensions than one path does. All but the lowest had a lighter search, and so are upper bounds.", "r2SCAN_barriers_by_extent_of_travel_eV": {"in all three dimensions": 1.34}}, "path": {"about": "Structures and energies here are r²SCAN's as relaxed, before the final single points, and energies count from form A. A letter stands for all of a form's copies by symmetry, and a hop may be taken either way. Up to five of the lowest forms are listed, with those on the path. Other atoms than those named may lie well off their sites.", "forms": {"A": {"r2SCAN_energy_eV": 0.0, "is": "W between the sites. Nearest to the guest are 4 Ga at 2.56 to 2.68 Å and 6 As at 2.78 to 2.89 Å."}, "B": {"r2SCAN_energy_eV": 0.0, "is": "W on a site of Ga, with a displaced Ga atom 2.6 Å from it. Nearest to the guest are 4 As at 2.50 to 2.51 Å and 1 Ga at 2.57 Å."}, "C": {"r2SCAN_energy_eV": 0.59, "is": "W on a site of Ga, with a displaced Ga atom 2.6 Å from it. Nearest to the guest are 4 As at 2.46 to 2.53 Å and 1 Ga at 2.63 Å."}, "D": {"r2SCAN_energy_eV": 0.73, "is": "W between the sites. Nearest to the guest are 2 As at 2.43 to 2.51 Å, 1 Ga at 2.48 Å, 2 As at 2.74 Å and 2 Ga at 2.99 to 3.00 Å."}}, "hops": [{"hop": 1, "between": ["A", "D"], "largest_moves": "W by 2.2 Å", "r2SCAN_energies_along_it_eV": [-0.02, 0.34, 1.34, 1.09, 0.84, 0.73], "is_the_highest": true, "its_moments_or_occupations_change_on_the_way": true}], "a_sequence_of_hops_that_repeats": [1, 1], "at_the_highest_saddle": "Nearest to the guest are 3 As at 2.49 to 2.58 Å, 1 Ga at 2.50 Å and 2 Ga at 2.73 Å."}, "other_spins_with_energies_over_this_lowest_form": [{"unpaired_electrons": 4, "lowest_form_eV": {"r2SCAN": 0.68, "HSE06": 0.69}, "top_of_its_path_eV": {"r2SCAN": 1.17, "HSE06": 1.24}}, {"unpaired_electrons": 0, "is_a_closed_shell": true, "lowest_form_eV": {"r2SCAN_in_the_smaller_cell": 0.36}, "top_of_its_path_eV": {"r2SCAN_in_the_smaller_cell": 2.07}}], "r2SCAN_as_relaxed_by_sites_in_the_supercell_eV": {"64": 1.42, "216": 1.34, "64, for the larger cell's form and saddle": 1.42}, "structures": {"about": "The cells are the host's r²SCAN ones. The atoms are those within 4.5 Å of the guest, in Å from it, as r²SCAN relaxed them. The saddle needn't lie beside the lowest form.", "space_group": "F-43m (216)", "conventional_cell_ang": [[5.667, 0.0, 0.0], [0.0, 5.667, 0.0], [0.0, 0.0, 5.667]], "supercell_ang": [[0.0, 0.0, 17.001], [17.001, 0.0, 0.0], [0.0, 17.001, 0.0]], "lowest_form": ["W 0.00 0.00 0.00", "Ga 1.50 -1.47 1.47", "Ga 1.59 1.51 -1.51", "Ga -1.52 1.52 1.59", "Ga -1.53 -1.59 -1.52", "As -2.78 0.01 -0.01", "As -0.02 0.00 -2.78", "As -0.02 2.78 0.00", "As -0.03 -2.86 -0.03", "As -0.03 0.03 2.87", "As 2.89 0.03 -0.03"], "highest_saddle": ["W 0.00 0.00 0.00", "As -2.34 0.30 -0.81", "As 0.81 0.30 2.34", "Ga -0.83 2.21 0.83", "As 0.63 -2.42 -0.63", "Ga -0.84 -1.07 -2.37", "Ga 2.37 -1.07 0.84", "Ga 2.04 1.80 -2.04", "As 0.69 3.36 -0.69", "As 0.67 0.43 -3.56", "As 3.56 0.43 -0.67", "Ga -3.66 -1.07 0.76", "Ga -0.76 -1.07 3.66", "As -2.18 -2.43 2.18", "Ga -0.79 -3.88 0.79"]}, "notes_on_the_results": {"doubts": ["The search reached its limit of time before it had tried every likely hop, so a lower path is likelier than usual.", "If the spin changes on the way, to 4 unpaired electrons, the barrier in r²SCAN could be as low as 1.17 eV. The crossing between the spins wasn't calculated.", "If the spin changes on the way, to 4 unpaired electrons, the barrier in HSE06 could be as low as 1.24 eV. The crossing between the spins wasn't calculated."]}, "warnings_in_any_run_including_those_set_aside": {"cutoff_below_recommended": "The cutoff of 420 eV is below the recommended 500 eV.", "changed_orbitals": "An atom's p, d or f electrons moved to other orbitals or atoms between two SCF runs.", "neb_electronic_states": "The barrier may be based on energies from two different electronic states.", "neb_end_point": "The last end point has a residual force of 0.0815 eV/Å, so the barrier from this end point is underestimated."}, "run_times": ["a first look at one charge, with several r²SCAN relaxations side by side, in our DFT code (65 atoms): 2,081 s on 16 vCPUs (AMD EPYC).", "a stretch of the search, which is many r²SCAN relaxations and elastic bands, in our DFT code, 15 runs (65 to 217 atoms): 1,608 to 11,786 s each on 32 vCPUs (AMD EPYC, Intel Xeon).", "r²SCAN single point, in our DFT code, 12 runs (65 atoms): 33 to 280 s each on 16 vCPUs (AMD EPYC).", "a stretch of the search, which is many r²SCAN relaxations and elastic bands, in our DFT code, 8 runs (65 atoms): 1,014 to 6,741 s each on 16 vCPUs (AMD EPYC).", "r²SCAN single point, at the higher cutoff and on the finer mesh, in our DFT code, 5 runs (217 atoms): 617 to 712 s each on 32 vCPUs (AMD EPYC).", "relaxations in r²SCAN and then in HSE06, in our DFT code, 3 runs (65 atoms): 896 to 1,357 s each on 16 vCPUs (AMD EPYC).", "elastic bands in r²SCAN and then in HSE06, with their ends' relaxations, in our DFT code, 3 runs (65 atoms): 2,605 to 5,145 s each on 32 vCPUs (AMD EPYC, Intel Xeon).", "HSE06 single point, in our DFT code, 2 runs (65 atoms): 703 to 819 s each on 16 vCPUs (AMD EPYC)."]}